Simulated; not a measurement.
{"formula": "YBiFe6(BO3)8", "space_group": "P2", "property": "Bader charges", "method": {"name": "r²SCAN+U (U = 2.5 eV on Fe), with Bader's analysis of the density", "program": "our DFT code", "known_error": "In our tests on over 100 crystals, our DFT code's and VASP's mean charges of an element differed by 0.01 e in the median, and by about 0.3 e at most, in perchlorates, where our DFT code's match a calculation with all the electrons."}, "notes": ["A Bader charge is not an oxidation state: in a salt it's usually smaller, and in an alloy it also counts how the atoms share the space.", "Our own script averages the atoms' charges, and gives any maximum of the density on a bond between two like atoms of a non-metal or metalloid to those atoms.", "The values leave out spin–orbit coupling.", "The remaining notes are on the crystal's structure and ground state.", "In our tests on oxides, the gap in r²SCAN with a U missed measured ones by 0.5 eV on average, and was about as often too wide as too narrow.", "r²SCAN+U can choose the wrong magnetic order, or give one to a crystal that really has none."], "structure": {"cell": {"a": 6.086, "b": 9.588, "c": 7.5, "beta": 112.95}, "sites": [["Y", "1a", 0, 0.0017, 0], ["Bi", "1b", 0, 0.5003, 0.5], ["Fe", "1a", 0, 0.4521, 0], ["Fe", "1b", 0, 0.9517, 0.5], ["Fe", "2e", 0.4491, 0.2744, 0.2734], ["Fe", "2e", 0.4528, 0.7767, 0.7756], ["B", "1c", 0.5, 0.0519, 0], ["B", "1c", 0.5, 0.5008, 0], ["B", "1d", 0.5, 0.0012, 0.5], ["B", "1d", 0.5, 0.5516, 0.5], ["B", "2e", 0.0513, 0.7284, 0.2234], ["B", "2e", 0.0503, 0.2226, 0.726], ["O", "1c", 0.5, 0.6446, 0], ["O", "1c", 0.5, 0.9086, 0], ["O", "1d", 0.5, 0.1448, 0.5], ["O", "1d", 0.5, 0.4088, 0.5], ["O", "2e", 0.0239, 0.0803, 0.7142], ["O", "2e", 0.0345, 0.5856, 0.2091], ["O", "2e", 0.0914, 0.2971, 0.2038], ["O", "2e", 0.0931, 0.7971, 0.7037], ["O", "2e", 0.204, 0.8066, 0.1692], ["O", "2e", 0.2091, 0.2949, 0.6723], ["O", "2e", 0.3558, 0.4287, 0.0711], ["O", "2e", 0.3569, 0.9297, 0.5727], ["O", "2e", 0.3659, 0.1176, 0.0858], ["O", "2e", 0.3745, 0.6201, 0.5908]], "relaxed_in": "r²SCAN+U (U = 2.5 eV on Fe)", "starting_structure": "a calculated one from the Materials Project"}, "values": {"mean_charges_e": {"Y": 2.33, "Bi": 2.08, "Fe": 2.02, "B": 2.42, "O": -1.5}, "mean_basin_volumes_Å3": {"Y": 12.8, "Bi": 17.1, "Fe": 7.6, "B": 1.5, "O": 13.2}}, "ground_state": {"method": "r²SCAN+U", "program": "our DFT code", "energy_above_hull_meV_per_atom": 15, "magnetic_order": "antiferromagnetic"}, "run_times": {"this_property": ["Our DFT code, r²SCAN+U single point with Bader charges (80 atoms, 54 k-points, spin-polarised): 4.2 min on 16 vCPUs (AMD EPYC)."]}}